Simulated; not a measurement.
{"formula": "Rb4AuI2Br", "space_group": "P2/m", "property": "effective masses", "method": {"name": "r²SCAN+rVV10 without spin–orbit coupling or phonons, as the bare bands' conductivity masses, averaged over each edge's carriers at 300 K", "program": "The DFT code and BoltzTraP2 26.3.1", "known_error": "We have no test on bands as narrow as its holes', whose masses depend strongly on the functional, and whose real carriers often hop as small polarons, while in our tests the electrons' masses of 12 semiconductors were 8% off HSE06's."}, "notes": ["A carrier's mass is the harmonic mean over directions.", "The distance to the next band is the least at one k-point, among the states within 0.1 eV of the edge.", "Spin–orbit coupling on its heavy atoms can change the masses markedly.", "Coordinates of k are in the reciprocal axes of the conventional cell.", "The remaining notes are on the crystal's structure and ground state.", "In our tests on compounds of Rh, Ir, Pd, Pt or Au with oxygen or a halogen, the gap in r²SCAN+rVV10 was typically 30 to 50% narrower than HSE06's, which may itself be too wide.", "With spin–orbit coupling a gap in r²SCAN+rVV10 is usually too narrow, so it needn't be nearer the real one than the gap without."], "values": {"electron_mass_mₑ": 0.86, "electron_masses_by_direction_mₑ": {"along b": 0.42, "at 16° from c": 1.1, "at 16° from the normal to the bc plane": 5.0}, "electron_density_of_states_mass_mₑ": 1.4, "effective_density_of_conduction_states_at_300_K_per_cm3": 4.4e+19, "conduction_bottom_at": "zone-boundary point k = (0, 0.5, 0)", "distance_to_the_next_conduction_band_eV": 0.7, "hole_mass_mₑ": 5.5, "hole_masses_by_direction_mₑ": {"along b": 2.6, "at 2° from c": 7.8, "at 2° from the normal to the bc plane": 30}, "hole_density_of_states_mass_mₑ": 6.6, "effective_density_of_valence_states_at_300_K_per_cm3": 4.3e+20, "valence_top_at": "zone-boundary point k = (0.5, 0.5, 0)", "distance_to_the_next_valence_band_eV": 0.3}, "structure": {"cell": {"a": 8.683, "b": 5.002, "c": 8.655, "beta": 109.45}, "sites": [["Rb", "2m", 0.2569, 0, 0.7673], ["Rb", "2n", 0.2459, 0.5, 0.2337], ["Au", "1a", 0, 0, 0], ["I", "1f", 0, 0.5, 0.5], ["I", "1g", 0.5, 0, 0.5], ["Br", "1e", 0.5, 0.5, 0]], "relaxed_in": "r²SCAN+rVV10", "starting_structure": "a calculated one from the Alexandria database"}, "ground_state": {"method": "r²SCAN+rVV10", "program": "dft", "energy_above_hull_meV_per_atom": 35, "magnetic_order": "none"}, "notes_on_the_results": {"notes": ["The valence band comes within 0.02 eV of its top at the zone-boundary point k = (0, 0.5, 0) too."]}, "run_times": {"this_property": ["r²SCAN+rVV10 single point with band energies, 6 runs (8 atoms, 32 k-points): from 5 s (bands at 46 k-points) to 30 s (bands at 320 k-points) on 16 vCPUs, summing to 80 s.", "BoltzTraP2, band interpolation and Boltzmann transport (8 atoms, 4 bands, 817 irreducible k-points): 21 s on 4 vCPUs (AMD EPYC).", "Together these used 23 vCPU-minutes."]}}